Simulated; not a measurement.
{"formula": "NaPr(SeO4)2", "space_group": "P-1", "property": "point defect", "of": {"defect": "interstitial H"}, "method": {"name": "HSE06 supercell at one k-point, with the atoms held where r²SCAN left them after a search in PBEsol, and corrected for its size", "program": "VASP 6.6.1, with our DFT code for the band gap and the permittivities, and pydefect 0.10.1 for the correction", "known_error": "Hydrogen's levels were 0.09 eV from measured ones on average in eight semiconductors, though in wide gaps it came out deep where a shallow state is also seen."}, "notes": ["Charges from +1 to −1 were calculated, in a supercell of 72 atoms whose images lie 9.7 Å apart. There, at one mean-value k-point, away from Γ, VASP relaxed eleven defect structures with PBEsol, and then, with r²SCAN, the best at each charge that the defect held. A relaxation stops, often at its first step in the second functional, once it is predicted to gain under 4 meV more in the first or 8 meV in the second, and that gain is counted. One that runs out of steps may have up to 50 meV left. The size correction (after Kumagai and Oba) uses a static permittivity of 6.9 to 9.5 by axis.", "Only its likeliest places were calculated, so a lower one may have been missed. Only the nearest neighbours are listed, so longer bonds may be left out.", "The remaining notes are on the crystal's structure and ground state.", "Pr is calculated as trivalent, with its 4f electrons held in the core, so their moment and levels are left out. Its PAW file is pslibrary's, regenerated with an added f projector that was set by agreement with VASP.", "Pr's filled 4f level can really lie above the anions' bands, and narrow the gap greatly.", "The gap in r²SCAN is usually too narrow, unless a real 4f level lies inside it."], "caution": "Some of these results are doubtful; see the notes after them.", "structure": {"cell": {"a": 6.611, "b": 7.158, "c": 7.382, "alpha": 80.85, "beta": 82.91, "gamma": 89.58}, "sites": [["Na", "2i", 0.0723, 0.1915, 0.2171], ["Pr", "2i", 0.3566, 0.694, 0.3009], ["Se", "2i", 0.1339, 0.3146, 0.7162], ["Se", "2i", 0.4274, 0.7856, 0.7883], ["O", "2i", 0.0058, 0.8534, 0.3381], ["O", "2i", 0.0327, 0.5161, 0.2613], ["O", "2i", 0.2575, 0.2443, 0.8932], ["O", "2i", 0.2725, 0.7972, 0.9784], ["O", "2i", 0.2859, 0.7865, 0.6201], ["O", "2i", 0.3213, 0.3871, 0.5481], ["O", "2i", 0.4096, 0.0356, 0.2593], ["O", "2i", 0.4358, 0.4052, 0.1812]], "relaxed_in": "r²SCAN", "starting_structure": "a calculated one from the Materials Project"}, "values": {"host_band_gap_eV": 5.78, "stable_charges": [1, -1], "transition_levels": [{"charges": "+1/-1", "above_valence_band_eV": 3.48, "below_conduction_band_eV": 2.3}]}, "ground_state": {"method": "r²SCAN", "program": "our DFT code", "energy_above_hull_meV_per_atom": 0, "magnetic_order_without_4f_moments": "none"}, "notes_on_the_results": {"notes": ["VASP then ran HSE06 on four of the defect's structures and on the perfect cell, with the atoms held. Those are the states that were stable in r²SCAN or might become so, and the hybrid hasn't tested any other charge. The valence-band top is the perfect cell's highest level, moved by r²SCAN's step from its k-point to the true top, and the gap of 5.8 eV is HSE06's by our DFT code. The 4f electrons of Pr are held in the core, so any band edge, level or trapping that they would bring is left out.", "As the Fermi level rises through the gap, the defect's charge goes from +1 to −1. (+1/−1) lies 3.48 eV above the valence-band top and 2.30 eV below the conduction-band bottom. It takes more than one electron at once (negative U), and there the charge 0 lies 0.63 eV higher.", "Counting from the valence-band top, the study from r²SCAN's energies, in the same gap, has (+1/−1) at 3.50 eV.", "At a charge of +1, it has 2 O at 1.16 to 1.26 Å. At a charge of −1, it has 1 O at 0.98 Å, and one O atom has moved 1.2 Å off its site.", "At a charge of −1, HSE06 leaves a force of 0.8 eV/Å, net of any in the perfect cell, on an atom, so that state might gain up to some tenths of an eV by relaxing.", "In r²SCAN the lowest state at a charge of −1 came from the proton's own structure, and lies 1.50 eV below the best from the other starting structures.", "HSE06 often makes so wide a gap too narrow, by a few tenths of an eV or, in the widest, by over 2 eV, so levels may lie further from one edge or both than is given, and one just inside the true gap may be missed."]}, "run_times": {"this_property": ["Our DFT code, r²SCAN single point (24 atoms, 36 k-points): 24 s on 4 vCPUs (AMD EPYC).", "Our DFT code, HSE06 single point (24 atoms, 16 k-points): 1.8 min on 16 vCPUs (AMD EPYC).", "Our DFT code, r²SCAN single point with band energies (24 atoms, 60 k-points, bands at 4 k-points): 10 s on 16 vCPUs (AMD EPYC).", "Our DFT code, r²SCAN DFPT Γ-point phonons, permittivity and Born charges with their ground state (24 atoms, 36 k-points, 4×4×4 k-mesh for the field's response in a reduced basis): 30 min on 16 vCPUs (AMD EPYC).", "pydefect, finite-size charge corrections, 15 runs: 2 to 3 s each on 4 vCPUs, summing to 35 s.", "Its runs, timed or not, include those on the perfect crystal, and the semilocal search for the defect's structures."]}}